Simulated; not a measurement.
{"formula": "Ti3Ru4Si", "space_group": "R-3m", "property": "Bader charges", "method": {"name": "r²SCAN, with Bader's analysis of the density", "program": "our DFT code", "known_error": "In our tests on over 100 crystals, our DFT code's and VASP's mean charges of an element differed by 0.01 e in the median, and by about 0.3 e at most, in perchlorates, where our DFT code's match a calculation with all the electrons."}, "notes": ["Sites are numbered by element in the order of the structure's list, and are given only where an element's atoms differ by 0.05 e or more.", "A Bader charge is not an oxidation state: in a salt it's usually smaller, and in an alloy it also counts how the atoms share the space.", "Our own script averages the atoms' charges, and gives any maximum of the density on a bond between two like atoms of a non-metal or metalloid to those atoms.", "Electrons between the atoms, as in an electride, count as an atom's unless the density has a maximum there."], "caution": "The crystal's structure or ground state is in some doubt; see the notes after the results.", "values": {"mean_charges_e": {"Ti": 1.48, "Ru": -1.15, "Si": 0.17}, "charges_of_unlike_sites_e": {"Ru1": -1.05, "Ru2": -1.25}, "mean_basin_volumes_Å3": {"Ti": 8.8, "Ru": 18.0, "Si": 12.5}}, "structure": {"cell": {"a": 4.272, "c": 21.048}, "sites": [["Ti", "3a", 0, 0, 0], ["Ti", "6c", 0, 0, 0.2471], ["Ru", "6c", 0, 0, 0.1252], ["Ru", "6c", 0, 0, 0.3757], ["Si", "3b", 0, 0, 0.5]], "relaxed_in": "r²SCAN", "starting_structure": "a calculated one from the Alexandria database"}, "ground_state": {"method": "r²SCAN", "program": "our DFT code", "energy_above_hull_meV_per_atom": 13, "magnetic_order": "none"}, "notes_on_the_results": {"notes": ["The remaining notes are on the crystal's structure and ground state.", "The ground state's bands, in r²SCAN, touch or overlap only slightly, and that functional can close a real gap."]}, "run_times": {"this_property": ["Our DFT code, r²SCAN single point with Bader charges (8 atoms, 864 k-points): 27 s on 4 vCPUs (AMD EPYC)."]}}